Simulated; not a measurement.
{"property": "core-level binding energies and their shifts (XPS)", "surface": "α-cristobalite SiO₂(101) with 2.4 OSiMe₃ and 2.4 OH per nm²", "species": "hexyne (3-hexyne), adsorbed whole. No atom of it is within bonding distance of the surface, and it has no ordinary hydrogen bond.", "structure_from": "r²SCAN+rVV10 in our DFT code relaxed it, after a search with a learned potential. It's the lowest structure found in which the adsorbate stays whole, but the search also met a lower product of a reaction. In that functional it lies at -0.74 eV from the clean slab and the free adsorbate.", "series": ["Core levels after adsorption of hexyne on the metals, nitrides and oxides that meet in selective deposition, changing the surface"], "slab": "The slab was cut from the bulk crystal, with two sheets of tetrahedra. Its lowest layers are held at the bulk's places, and their cut bonds are capped with H. Its top was annealed with the learned potential PET-MAD-S 1.6, and r²SCAN+rVV10 then chose among several forms. SiMe₃ took the place of H in half of the silanols. Here its cell has 64 O, 36 Si, 58 H and 18 C in all, on 1.63 nm², which makes 0.61 of the added species per nm². The groups are crowded, and this is one of several ways to place them.", "definition": "A binding energy is the energy that takes one electron out of that atom's core shell, with the other electrons relaxed and the nuclei held, as in the main line of an X-ray photoelectron spectrum (XPS). It counts from the clean face's vacuum level, with the substrate's own lines held where they are on the clean face, as spectra are aligned in practice. A measured spectrum counts from the sample's Fermi level, and so lies several eV lower, so it's the distances between the lines here, the substrate's included, that compare with one. A shift is this line less the other, so that a positive one is a higher binding energy. Its initial-state part is the change in the depth of the shell's Kohn–Sham level without a hole, and its final-state part is the rest, which is negative where the hole is better screened. Satellites, multiplets and vibrations are left out.", "method": "Plane-wave PAW DFT in VASP 6.6.1, in r²SCAN, HSE06 and PBEsol, all on that one structure, with a cutoff of 450 eV, real-space projectors, Gaussian smearing of 0.05 eV, the Γ point, and the Coulomb kernel cut off across the vacuum. The PAW files are O, Si_GW, H and C. Each energy is the difference of two self-consistent total energies, with and without the hole (ΔSCF). The hole is spherical and has no spin, and the rest of the core is frozen. The runs have no spin. The electron leaves the slab. Our own classical correction turns the thin slab, with a hole in every cell, into a thick solid with one hole. It treats the hole as a charge in a layered dielectric (after Komsa and Pasquarello, Phys. Rev. Lett. 110, 095505, 2013), whose permittivity is the slab's own answer to a field in r²SCAN. With a hole the bands' fillings are held, with few or no empty bands, so VASP's warnings of too few bands and of their order are expected. The energy is minimised until a step gains under 3 meV, or for at most 16 steps (twice, if those still gain over 30), in PBEsol from the ground state's orbitals, and then in each other functional from the last one's. That aims at the state which grows out of the ground state, though where the hole pulls an empty level down, electrons can drift into it. Charges are Bader's, from critic2, and count the hole's own. They're only a rough guide to a shift, since a hole makes its atom's basin swell, and the border between two atoms of one element moves easily. So a species' gain of Bader electrons overstates what the hole draws from the slab, most of all where its atom is bonded to the surface. A bond here is a distance within about 0.4 Å of the sum of two covalent radii.", "scale": "The calculation gives only differences, so each functional is made to match one measured line of each element, which no shift depends on: C 1s at 290.84 eV in CH4 gas (as given by Wang and Chong, 2025); O 1s at 539.9 eV in H2O gas (as given by Ozaki et al., 2016); Si 2p3/2 at 107.1 eV in SiH4 gas (our estimate from the 107.3 eV that Ozaki et al., 2016 give for Si 2p, which we take for the doublet's centre).", "known_errors": "Our lab check was on OH, water and small molecules on oxides, half of them on TiO₂. r²SCAN missed 14 measured shifts between two lines of one element in one sample by 0.30 eV on average, or 11% of their mean size (HSE06 by 0.31 eV and PBEsol by 0.29 eV), and by 1.1 at most, and had the right sign in 14 of the 14 of 0.2 eV or more. It missed 4 distances between lines of unlike elements by 0.34 eV on average, or 0.16% (HSE06 by 0.26 eV and PBEsol by 0.53 eV), and by 0.5 at most. That met our own marks. It had no case like this one, with such a species on this sort of substrate, so these values' errors may be larger. On the molecules by which we chose the PAW files, r²SCAN's shifts differed on average from those of all-electron PySCF, whose whole core relaxes, by 0.05 eV for C (1%; 10 molecules; 0.03 eV in the final-state part alone), 0.03 eV for O (2%; 8 molecules; 0.05 eV in the final-state part alone) and 0.18 eV for Si (7%; 6 molecules; 0.11 eV in the final-state part alone). In tests on a few insulators and semiconductors, a line moved by 0.03 eV on average and 0.16 at most with the holes twice as far apart, at the same coverage (21 holes, in PBEsol); by 0.03 eV on average and 0.10 at most with a thicker slab (9 holes, in PBEsol); by 0.01 eV on average and 0.08 at most with a finer k-mesh (15 holes, in PBEsol); by 0.03 eV on average and 0.13 at most with a cutoff of 600 eV and exact projectors (9 holes, in r²SCAN). Between our thin slabs of one compound, the distance of the substrate's own lines from each other varies by up to about 0.4 eV (0.7 in SrTiO₃). No shift of a surface species from a free molecule was checked against measurements, and such a one also has the error of the face's vacuum level. The lines are for this coverage, and include the field of the species in the other cells. In three PBEsol tests outside metals, a quarter of the coverage moved a line by 0.14 to 0.37 eV, or 14 to 27% of the species' change to the vacuum level. A line also depends on its structure: bonds 0.02 Å shorter moved one molecule's Hf 4f by 0.22 eV.", "substrate": {"about": "Its own lines are of a hole on one atom near the clean slab's middle, which is only 7 Å under its outermost atoms, moved by their initial-state shifts to the mean of that element's atoms there.", "binding_energy_eV": {"Si 2p3/2": {"r²SCAN": 107.84, "HSE06": 107.87, "PBEsol": 107.58}, "O 1s": {"r²SCAN": 537.27, "HSE06": 537.23, "PBEsol": 537.22}}, "electronic_permittivity_in_the_slab's_middle_in_r²SCAN": 2.2, "change_of_the_vacuum_level_from_the_clean_face's_in_r²SCAN_eV": -0.12}, "lines": [{"line": "C 1s", "atom": "C1", "which_is": "C in hexyne (which has no bond to the surface), bonded to 3 H and C", "atoms_like_it_with_itself": 2, "bond_lengths_ang": {"H": [1.09, 1.09, 1.09], "C": [1.53]}, "height_over_the_clean_face's_outermost_heavy_atom_ang": -1.4, "binding_energy_eV": {"r²SCAN": 289.5, "HSE06": 289.51, "PBEsol": 289.46}, "shifts": [{"from": "free hexyne's C bonded to 3 H and C", "eV": {"r²SCAN": -1.08, "HSE06": -1.1, "PBEsol": -1.15}, "initial-state_part_in_r²SCAN_eV": -0.09, "final-state_part_in_r²SCAN_eV": -0.99}], "in_r²SCAN": {"bader_charge_without_and_with_the_hole_e": [0.01, -1.09], "species'_gain_of_bader_electrons_with_the_hole": 0.07, "range_of_the_like_atoms'_initial-state_shifts_from_this_one_eV": [0.0, 0.2], "correction_for_the_hole's_images_already_included_eV": 2.17}}, {"line": "C 1s", "atom": "C2", "which_is": "C in hexyne (which has no bond to the surface), bonded to 2 H and 2 C", "atoms_like_it_with_itself": 2, "bond_lengths_ang": {"H": [1.1, 1.1], "C": [1.46, 1.53]}, "height_over_the_clean_face's_outermost_heavy_atom_ang": -0.1, "binding_energy_eV": {"r²SCAN": 290.64, "HSE06": 290.64, "PBEsol": 290.59}, "shifts": [{"from": "free hexyne's C bonded to 2 H and 2 C", "eV": {"r²SCAN": -0.65, "HSE06": -0.66, "PBEsol": -0.7}, "initial-state_part_in_r²SCAN_eV": 0.22, "final-state_part_in_r²SCAN_eV": -0.87}], "in_r²SCAN": {"bader_charge_without_and_with_the_hole_e": [0.16, -1.1], "species'_gain_of_bader_electrons_with_the_hole": 0.08, "correction_for_the_hole's_images_already_included_eV": 2.24}}, {"line": "C 1s", "atom": "C3", "which_is": "C in hexyne (which has no bond to the surface), bonded to 2 C", "atoms_like_it_with_itself": 2, "bond_lengths_ang": {"C": [1.21, 1.46]}, "height_over_the_clean_face's_outermost_heavy_atom_ang": -0.6, "binding_energy_eV": {"r²SCAN": 289.44, "HSE06": 289.53, "PBEsol": 289.53}, "shifts": [{"from": "free hexyne's C bonded to 2 C", "eV": {"r²SCAN": -0.36, "HSE06": -0.37, "PBEsol": -0.4}, "initial-state_part_in_r²SCAN_eV": 0.55, "final-state_part_in_r²SCAN_eV": -0.91}], "in_r²SCAN": {"bader_charge_without_and_with_the_hole_e": [null, -1.29], "species'_gain_of_bader_electrons_with_the_hole": 0.1, "correction_for_the_hole's_images_already_included_eV": 2.22}}], "agreement_of_the_functionals": {"shifts_whose_sign_they_agree_on": 3, "shifts_whose_sign_they_disagree_on": 0, "their_mean_span": "0.05 eV, or 8% of the shifts' mean size"}, "clean_face's_top_atoms'_binding_energies_in_r²SCAN_eV": ["C bonded to 3 H and Si, 0.0 Å deep: 289.00", "C bonded to 3 H and Si, 0.8 Å deep: 288.84", "C bonded to 3 H and Si, 1.9 Å deep: 288.60"], "structure": {"about": "In Å, with z along the outward normal. The atoms with lines are numbered, and the rest of the species and the slab's nearest atoms follow.", "cell_ang": [[12.857, 0.0, 0.0], [-2.052, 12.692, 0.0], [0.0, 0.0, 23.0]], "atoms": ["C1 0.00 0.00 0.00", "C2 0.78 -0.31 1.28", "C3 3.06 -1.58 0.75", "C 4.96 -2.97 1.58", "C 4.27 -2.30 0.39", "C 2.04 -0.98 1.02", "H 5.30 -2.22 2.29", "H 5.82 -3.54 1.23", "H 4.28 -3.65 2.09", "H 4.00 -3.07 -0.35", "H 4.96 -1.61 -0.11", "H 0.18 -0.93 1.95", "H 0.97 0.62 1.83", "H 0.58 0.65 -0.66", "H -0.94 0.51 0.23", "H -0.23 -0.92 -0.54", "H 2.57 -0.78 -1.16", "H 5.65 -2.92 -1.97", "H 3.15 -5.10 0.45", "H 2.99 1.64 1.13", "H 6.52 -0.21 1.84", "H 0.10 2.79 0.28", "H 2.15 -4.75 1.86", "H -1.78 -2.15 1.22", "H 7.27 -2.13 -0.57", "H 0.43 -3.10 0.42", "H 4.95 0.44 1.36", "H 7.72 -1.84 1.11", "H 7.92 -5.04 1.22", "O 6.41 0.25 -1.29", "H -0.54 -3.60 -0.97", "O -1.26 -1.86 -2.95", "O 6.17 -3.73 -2.01", "O 2.80 -0.41 -2.02", "O -0.33 0.58 -3.35", "C 2.31 -5.46 1.04", "C 0.41 -3.74 -0.46", "H 2.73 2.87 2.37", "H 1.21 -3.39 -1.12", "O -1.20 2.62 -1.99"]}, "run_times": ["the ground state of a slab in VASP, in PBEsol and then r²SCAN and then HSE06, with its answer to a field (176 atoms): 1,463 s on 16 vCPUs (AMD EPYC).", "a core hole of a slab in VASP, in PBEsol and then r²SCAN and then HSE06, 3 runs (176 atoms): 1,081 to 1,209 s each on 16 vCPUs (AMD EPYC, Intel Xeon)."]}